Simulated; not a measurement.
{"formula": "Ti6PdGe", "space_group": "Pm-3", "property": "electron–phonon coupling and superconductivity", "method": {"name": "An attempt at harmonic phonons and their coupling to the electrons by linear response in r²SCAN, without spin–orbit coupling, and then at the isotropic Eliashberg equations, with an assumed μ* of 0.13, the conventional value (arXiv:cond-mat/9604124), which we take at the phonons' root mean square energy", "program": "dft", "known_error": "In our tests on 39 superconductors it gave 0.3 to 5.5 times the measured transition temperature, and typically 1.3 times, on 20 its λ was typically 1.5 times the value inferred from experiment, and a few metals that hardly superconduct, or don't, got transitions of up to 12 K."}, "notes": ["The DFT code relaxed the crystal again in r²SCAN, where its volume is the same. Linear response gave its harmonic phonons and their coupling to the electrons, on a mesh that stands for a supercell 15 Å wide. The electrons' smearing of 0.4 eV, with which the phonons were calculated, can hide a weak charge-density wave. For the sums over the Fermi surface, the phonons and their coupling were interpolated onto a much denser mesh."], "caution": "Some of these results are doubtful; see the notes after them.", "values": {"electron_phonon_coupling_lambda": null, "superconducting_temperature_K": null}, "structure": {"cell": {"a": 5.038}, "sites": [["Ti", "6f", 0.2462, 0, 0.5], ["Pd", "1a", 0, 0, 0], ["Ge", "1b", 0.5, 0.5, 0.5]], "relaxed_in": "r²SCAN", "starting_structure": "a calculated one from the Alexandria database"}, "ground_state": {"method": "r²SCAN", "program": "dft", "energy_above_hull_meV_per_atom": 21, "magnetic_order": "ferromagnetic", "kind_of_order_is_decided_in_this_method": false}, "notes_on_the_results": {"notes": ["No value is given. The ground state has moments, which a run in PBEsol didn't keep, and this calculation is of the crystal without them.", "The run's numbers follow all the same. They may be far off.", "Coupling: λ = 0.73, with 1.50 states per eV per atom at r²SCAN's Fermi level. The density of states is averaged over much less than 0.1 eV, and a mean over that range differs from it. The phonons that couple have a logarithmic mean of 20.5 meV and a root mean square of 22.7 meV, so λ⟨ω²⟩ = 379 meV². That product goes inversely as the mass of the atoms that move, so it weighs light atoms most, and compares the strength of scattering only between crystals of like masses. The highest phonon is 40.8 meV.", "Phonons under 21.1 meV give half of λ. By wavevector, the 45% of the zone that couples most strongly gives half. The three lowest of the 24 branches give 18%. By the atoms that move, Ti gives 0.54, Pd gives 0.10 and Ge gives 0.09.", "Transition: the isotropic Eliashberg equations give 6.8 K with an assumed repulsion of μ* = 0.13 at the phonons' root mean square energy, 9.0 K with 0.10 and 4.9 K with 0.16. McMillan's formula gives 7.2 K, and Allen and Dynes's 7.4 K.", "The anisotropic equations, which let the gap vary over the Fermi surface as it can in a clean crystal, and follow the density of states away from the Fermi level, give 7.9 K. At a quarter of that temperature, the middle 90% of the states at the Fermi level have gaps of 1.11 to 1.43 meV, a spread of 26% of their mean.", "The coupling makes the electrons 1 + λ = 1.73 times as heavy, and with that their heat capacity over the temperature is γ = 49.16 mJ/(mol K²) per formula unit. The bands alone give a plasma energy of E = 2.8 eV and a Fermi speed of v = 0.18 × 10⁶ m/s, in the mean over directions. Without defects, the London penetration depth is then ħc√(1 + λ)/E = 94 nm. Mitrović's fit gives a superconducting gap of Δ = 1.07 meV for the isotropic transition, and so a coherence length of ħv/(πΔ(1 + λ)) = 20 nm.", "With an eighth of the points on the mesh for the Fermi surface, λ comes out within 1%, and the transition 0.2 K higher. The full mesh's density of states is within 3% of the converged one. The phonons' own mesh wasn't refined. The phonons were calculated directly at none of the wavevectors that would double the primitive cell, so an instability there could be missed.", "The Fermi level lies on a narrow peak, where the density of states is 37% above its mean over about 0.2 eV either way. The smeared phonons don't feel that peak, and scattering would wash it out, so λ may be too high. Spin fluctuations are left out, and if they are strong here they would lower the transition, or remove it.", "The remaining notes are on the crystal's structure and ground state.", "The magnetic order is undecided, since the lowest states are too close to rank with confidence. DFT often gives a metal weak moments that the real one lacks, so this one's may not be real."]}, "run_times": {"this_property": ["r²SCAN single point, 2 runs (8 atoms): 7 s (5×5×5 k-mesh) and 13 s (686 k-points) on 4 vCPUs (Intel Xeon).", "r²SCAN relaxation (8 atoms, 432 k-points, 4 steps): 19 s on 4 vCPUs (Intel Xeon).", "r²SCAN DFPT electron–phonon coupling with its ground state, Boltzmann resistivity and Eliashberg equations (8 atoms, 6×6×6 k-mesh, 3×3×3 q-mesh, 16×16×16 fine k- and q-mesh): 5.2 min on 60 vCPUs (Intel Xeon).", "Together these used 5.3 vCPU-hours."]}}